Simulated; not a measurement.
{"formula": "Ba3WO6", "space_group": "Fm-3m", "property": "band gap", "method": {"name": "HSE06, without phonons or spin–orbit coupling, but for the values that name the coupling", "program": "dft", "known_error": "In our tests on 35 oxides of early transition metals to which it gave over 4 eV, HSE06's gap was always wider than the measured one, mostly an edge of absorption, by 1.0 eV on average."}, "notes": ["The change that spin–orbit coupling makes to the gap is from HSE06 made self-consistent with it.", "The remaining notes are on the crystal's structure and ground state.", "A real form can lie above another if it is made at high pressure or temperature. DFT can also misrank two forms, as r²SCAN puts rutile above anatase, and hcp Co above bcc."], "structure": {"cell": {"a": 8.853}, "sites": [["Ba", "4a", 0, 0, 0], ["Ba", "8c", 0.25, 0.25, 0.25], ["W", "4b", 0.5, 0.5, 0.5], ["O", "24e", 0.2831, 0, 0]], "relaxed_in": "r²SCAN", "starting_structure": "a calculated one from the Materials Project"}, "values": {"band_gap_eV": 4.09, "gap_type": "indirect", "valence_top_at": "Γ", "conduction_bottom_at": "X", "least_direct_gap_eV": 4.13, "least_direct_gap_at": "X", "band_gap_with_spin_orbit_eV": 4.08, "least_direct_gap_with_spin_orbit_eV": 4.12}, "ground_state": {"method": "r²SCAN", "program": "dft", "energy_above_hull_meV_per_atom": 106, "band_gap_eV": 3.14, "band_gap_with_spin_orbit_eV": 3.13, "magnetic_order": "none"}, "notes_on_the_results": {"notes": ["The remaining notes are on the crystal's structure and ground state.", "The crystal lies 106 meV per atom above another structure of this formula, one built by analogy with a form of Sr₃WO₆, in space group P1."]}, "run_times": {"this_property": ["HSE06 single point with band energies, 2 runs (10 atoms, 3×3×3 k-mesh): 12 s (bands at 1 k-point) and 43 s (bands at 2 k-points) on 16 vCPUs (Intel Xeon).", "HSE06+SOC single point with band energies (10 atoms, 3×3×3 k-mesh, bands at 1 k-point): 47 s on 16 vCPUs (AMD EPYC).", "Together these used 27 vCPU-minutes."]}}